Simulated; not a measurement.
{"formula": "BaTmPuO6", "space_group": "P-31c", "property": "refractive index and optical absorption", "method": {"name": "r²SCAN by independent particles, moved to HSE06's gap, without excitons, local fields, phonons or spin–orbit coupling", "program": "our DFT code", "known_error": "We have no test on magnets or with 4f electrons held in the core, and in our tests on 54 other crystals with direct gaps over 1.2 eV, it missed the refractive index measured below the gap by 3% on average."}, "notes": ["Spin–orbit coupling, which is left out, splits a partly filled f shell, and may change the gap and this spectrum markedly.", "The onsets share the error of HSE06's gap. We have no test on such magnets, and in our tests on four magnetic dioxides of actinides HSE06 missed the measured gap by 0.3 eV on average.", "The remaining notes are on the crystal's structure and ground state.", "Tm is calculated as trivalent, with its 4f electrons held in the core, so their moment and levels are left out. Its PAW file is pslibrary's, regenerated with an added f projector that was set by agreement with VASP.", "Tm's empty 4f level may really lie below the conduction band, and narrow the gap.", "A partly filled 5f shell has several states in r²SCAN, and a calculation can end in one that is up to 0.1 eV per atom above the lowest, with another gap and another ranking of the magnetic orders.", "r²SCAN puts the filled 5f levels of plutonium too high and the empty ones too low, so the real gap may be much wider than r²SCAN's, as it was by 1.5 to 2 eV in our tests of three dioxides.", "With spin–orbit coupling a gap in r²SCAN is usually too narrow, so it needn't be nearer the real one than the gap without.", "The ground state's values with spin–orbit coupling are our DFT code's without it, plus the changes that VASP finds in r²SCAN, since our DFT code can't add it with our PAW files that hold 4f electrons in the core.", "r²SCAN can choose the wrong magnetic order, or give one to a crystal that really has none."], "caution": "The crystal's structure or ground state is in some doubt; see the notes after the results.", "values": {"refractive_index_at_long_wavelengths": 2.03, "electronic_permittivity": 4.13, "refractive_index_at_589_nm": 2.12, "refractive_index_at_589_nm_by_polarisation": {"across c": 2.17, "along c": 2.02}, "birefringence_at_long_wavelengths": 0.133, "birefringence_at_589_nm": 0.155, "abbe_number": 14, "onset_of_direct_absorption_at_1_per_μm_eV": 3.29, "onset_above_band_gap_eV": 0.09, "onset_of_direct_absorption_at_10_per_μm_eV": 3.65, "direct_absorption_at_589_nm_per_μm": 0, "efficiency_of_an_ideal_solar_cell_0.5_μm_thick_by_direct_absorption_percent": 2.3}, "structure": {"cell": {"a": 5.721, "c": 11.011}, "sites": [["Ba", "2b", 0, 0, 0], ["Tm", "2c", "1/3", "2/3", 0.25], ["Pu", "2d", "2/3", "1/3", 0.25], ["O", "12i", 0.0277, 0.3891, 0.6503]], "relaxed_in": "r²SCAN", "starting_structure": "a calculated one from the Alexandria database"}, "ground_state": {"method": "r²SCAN", "program": "our DFT code", "energy_above_hull_meV_per_atom": 65, "magnetic_order_without_4f_moments": "ferromagnetic", "kind_of_order_is_decided_in_this_method": false}, "notes_on_the_results": {"notes": ["Every transition is moved up by 1.18 eV, which makes the least direct gap 3.24 eV, as in HSE06. The band gap in HSE06 is 3.20 eV, and without phonons nothing is absorbed between the two.", "The transition across r²SCAN's least direct gap, at Γ, is weak: its Kane energy 2|p|²/m is 0.12 eV, as a mean over polarisations (0.02 across c and 0.33 along c). That is summed over the 3 transitions within about 0.03 eV of the lowest. The first transition at that point whose mean Kane energy is 1 eV or more lies 0.98 eV higher.", "Some polarisation reaches 1 per μm at 3.25 eV, and at 3.38 eV all of them do, a spread of 0.12 eV. By axis, it is first reached at 3.38 eV across c and 3.25 eV along c.", "Up to 10 eV, the mean ε₂, smoothed by 0.1 eV, has peaks of 3.6 at 4.2 eV, 4.5 at 6.3 eV, 4.6 at 7.0 eV and 2.9 at 8.4 eV.", "Sunlight (AM1.5G) offers 1.1 mA/cm² above the band gap of 3.20 eV, of which a film 500 nm thick on a mirror, with no reflection at its front, absorbs 0.9. With only the radiative loss of a perfect absorber with that gap, a film's efficiency would be 2.3%.", "In a magnet one shift for all transitions is crude, and those within an ion's own shell, which colour many such crystals, are missing. With Pu, spin–orbit coupling could lower the edge by anything from almost nothing to about 1.2 eV, and no value from this spectrum is corrected for that. If p, d or f levels of Pu form a band edge, spin–orbit coupling mixes them, which can brighten a weak or forbidden transition, though not one that parity forbids, and can shrink the spread between polarisations. The 4f electrons of Tm are held in the core, so every transition from or to them is missing, and the real crystal can absorb light below these onsets. r²SCAN misplaces the f levels of Pu, so the transitions from or to them are unreliable.", "The remaining notes are on the crystal's structure and ground state.", "The ground state's moments on plutonium are the spins alone, without the orbital moments that spin–orbit coupling brings. The real moments on plutonium, and their order, may be quite different, or they may vanish.", "The magnetic order is undecided, since the lowest states are too close to rank with confidence.", "The gap depends on the order: in r²SCAN and on the same k-points, another state, with opposed spins and no net moment, has a gap that is 0.08 eV wider.", "The ground state's band edges weren't searched for again with spin–orbit coupling, so its gap with that may be too wide."]}, "run_times": {"this_property": ["Our DFT code, HSE06 single point with band energies, 2 runs (18 atoms, 32 k-points, bands at 1 k-point, spin-polarised): 1.7 to 2.0 min each on 16 vCPUs.", "Our DFT code, PBEsol+U single point, 2 runs (18 atoms, 12 k-points, spin-polarised): 6 s each on 4 vCPUs (AMD EPYC).", "Our DFT code, PBEsol+U search for the lowest filling of the orbitals (18 atoms, 12 k-points, spin-polarised, light settings): 66 s on 4 vCPUs (AMD EPYC).", "Our DFT code, r²SCAN single point with independent-particle optics, 2 runs (18 atoms, 150 k-points, spin-polarised): 18 s (1 k-point for the optics, 72 empty bands) and 7.2 min (107 empty bands, k·p interpolation between the k-points) on 16 vCPUs.", "Together these used 3.1 vCPU-hours."]}}